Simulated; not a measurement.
{"formula": "Ca3HfZr2N6", "space_group": "C2/m", "property": "point defect", "of": {"defect": "Al on Hf's site"}, "method": {"name": "HSE06 supercell at one k-point, with the atoms held where r²SCAN left them after a search in PBEsol, and corrected for its size", "program": "VASP 6.6.1, with our DFT code for the band gap and the permittivities, and pydefect 0.10.1 for the correction"}, "notes": ["Charges from +3 to −1 were calculated, in a supercell of 72 atoms whose images lie 9.9 Å apart. There, at one mean-value k-point, away from Γ, VASP relaxed 16 defect structures with PBEsol, and then, with r²SCAN, the best at each charge that the defect held. A relaxation stops, often at its first step in the second functional, once it is predicted to gain under 4 meV more in the first or 8 meV in the second, and that gain is counted. One that runs out of steps may have up to 50 meV left. The size correction (after Kumagai and Oba) uses a static permittivity of 29 to 93 by axis.", "This Al has no valence electron left to give once the defect's charge is −1, so at +3 the further holes are on the host's atoms. Only the nearest neighbours are listed, so longer bonds may be left out."], "caution": "Some of these results are doubtful; see the notes after them.", "structure": {"cell": {"a": 14.691, "b": 3.3, "c": 6.767, "beta": 105.31}, "sites": [["Ca", "2a", 0, 0, 0], ["Ca", "4i", 0.3335, 0, 0.6664], ["Hf", "2c", 0, 0, 0.5], ["Zr", "4i", 0.3337, 0, 0.1672], ["N", "4i", 0.1578, 0, 0.6016], ["N", "4i", 0.1744, 0, 0.0638], ["N", "4i", 0.4927, 0, 0.2718]], "relaxed_in": "r²SCAN", "starting_structure": "a calculated one from the Alexandria database"}, "values": {"host_band_gap_eV": 1.41, "further_charges_may_be_stable": true}, "ground_state": {"method": "r²SCAN", "program": "our DFT code", "energy_above_hull_meV_per_atom": 1, "magnetic_order": "none"}, "notes_on_the_results": {"notes": ["VASP then ran HSE06 on five of the defect's structures and on the perfect cell, with the atoms held. Those are the states that were stable in r²SCAN or might become so, and the hybrid hasn't tested any other charge. The valence-band top is the perfect cell's highest level, moved by r²SCAN's step from its k-point to the true top, and the gap of 1.4 eV is HSE06's by our DFT code. These values leave out spin–orbit coupling, which narrows the ground state's gap by 0.02 eV.", "As the Fermi level rises through the gap, the defect's charge goes from +3 to −1. (+3/−1) lies 0.32 eV above the valence-band top and 1.09 eV below the conduction-band bottom. It takes more than one electron at once (negative U), and there the charge +2 lies 0.08 eV higher, +1 lies 0.82 eV higher and 0 lies 0.32 eV higher by a hydrogen-like estimate.", "Counting from the valence-band top, the study from r²SCAN's energies, in the same gap, has (+3/−1) at 0.24 eV.", "At a charge of −1, it has 6 N at 2.20 to 2.28 Å, where Hf had 6 N at 2.24 Å. At a charge of +3, it has 4 N at 1.86 to 1.95 Å, where Hf had 6 N at 2.24 Å (of which 2 N are now 2.77 Å away), and lies 0.6 Å off the site, and one N atom has moved 1.9 Å off its site, and two N have formed a bond of 1.30 Å.", "At a charge of +3, HSE06 leaves a force of 1.5 eV/Å, net of any in the perfect cell, on an atom, so that state might gain up to some tenths of an eV by relaxing.", "The remaining notes are on the crystal's structure and ground state.", "At its size, the gap in r²SCAN is typically 20 to 40% too narrow, by our tests, and can be under half the real one."], "on_the_method": {"known_error": "Only two deep acceptors' levels were checked, which were 0.06 and 0.13 eV deeper than measured."}}, "run_times": {"this_property": ["Our DFT code, r²SCAN single point (12 atoms, 64 k-points): 11 s on 4 vCPUs (AMD EPYC).", "Our DFT code, HSE06 single point with band energies (12 atoms, 96 k-points, bands at 2 k-points): 52 min on 16 vCPUs (AMD EPYC).", "Our DFT code, r²SCAN single point with band energies (12 atoms, 135 k-points, bands at 4 k-points): 20 s on 4 vCPUs (Intel Xeon).", "Our DFT code, r²SCAN DFPT Γ-point phonons, permittivity and Born charges with their ground state (12 atoms, 160 k-points, further k-points of its own for the field's response): 89 s on 16 vCPUs (AMD EPYC).", "pydefect, finite-size charge corrections, 23 runs: 2 to 4 s each on 4 vCPUs, summing to 62 s.", "Its runs, timed or not, include those on the perfect crystal, and the semilocal search for the defect's structures."]}}